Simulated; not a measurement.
{"formula": "LiRuO4", "space_group": "Cmcm", "property": "plasma frequency and Fermi velocity", "method": {"name": "r²SCAN", "program": "The DFT code and BoltzTraP2 26.3.1", "known_error": "In our tests on 28 metals, its plasma frequencies missed the measured ones by 13% in the median and were mostly too high, most of all in the magnets Fe and FeSn, at 1.7 and 2.6 times the measured."}, "notes": ["BoltzTraP2 interpolated the bands from 4263 irreducible k-points. The sums over the Fermi surface are at 300 K, without spin–orbit coupling. The plasma frequency is Drude's, unscreened. All electrons are taken to have one mean free path λ, which isn't calculated. Correlations that make electrons heavier are left out.", "These are the figures of the magnetic order that is given, and can change much with that order.", "The remaining notes are on the crystal's structure and ground state.", "Without a U, r²SCAN can turn an insulating oxide or halide with moments into a metal.", "r²SCAN can give a metal moments that are too large, or that the real one lacks, and can choose the wrong order."], "caution": "The crystal's structure or ground state is in some doubt; see the notes after the results.", "structure": {"cell": {"a": 5.68, "b": 8.475, "c": 6.34}, "sites": [["Li", "4a", 0, 0, 0], ["Ru", "4c", 0, 0.3577, 0.25], ["O", "8f", 0, 0.2436, 0.0275], ["O", "8g", 0.2481, 0.4777, 0.25]], "relaxed_in": "r²SCAN", "starting_structure": "a calculated one from the Alexandria database"}, "values": {"plasma_frequency_eV": 1.11, "rms_fermi_velocity_1e5_m_per_s": 0.97, "resistivity_times_mean_free_path_1e-16_ohm_m2": 42.7, "lowest_plasma_frequency_eV": 0.89, "highest_plasma_frequency_eV": 1.44, "resistivity_times_mean_free_path_along_best_axis_1e-16_ohm_m2": 25.9, "resistivity_times_mean_free_path_along_worst_axis_1e-16_ohm_m2": 71.0, "spin_polarisation_of_current_percent": 100}, "ground_state": {"method": "r²SCAN", "program": "dft", "energy_above_hull_meV_per_atom": 73, "magnetic_order": "ferromagnetic"}, "notes_on_the_results": {"notes": ["The plasma frequency is 1.44 eV along c, 0.91 along a and 0.89 along b, with a root mean square of 1.11.", "The resistivity times λ is 25.9 × 10⁻¹⁶ Ω m² along c, 57.4 along a and 71.0 along b, with a harmonic mean of 42.7.", "The mean plasma frequency is 1.11 eV for the majority spin and 0.00 eV for the minority spin, which add in squares. In these sums the two spins have 0.64 and 0.00 states per eV and atom. With one relaxation time, the current's spin polarisation is 100%, in favour of the majority spin.", "The remaining notes are on the crystal's structure and ground state.", "Learned potentials relaxed some other structures of this formula and put them higher, and DFT didn't calculate them, so one may still be lower.", "The ground state leaves out spin–orbit coupling, which is strong on Ru, and can change or remove the moments, and with them the order and any gap."]}, "run_times": {"this_property": ["r²SCAN single point with band energies, 13 runs (12 atoms, 576 k-points, spin-polarised): from 15 s (bands at 90 k-points) to 54 s (bands at 1,066 k-points) on 16 vCPUs (Intel Xeon), summing to 7.4 min.", "BoltzTraP2, band interpolation and Boltzmann transport, 4 runs (12 atoms): from 2 s (5 bands, 90 irreducible k-points) to 16 s (6 bands, 1,647 irreducible k-points) on 4 vCPUs (AMD EPYC), summing to 24 s.", "BoltzTraP2, band interpolation and Boltzmann transport (12 atoms, 6 bands, 4,263 irreducible k-points): 53 s on 32 vCPUs (AMD EPYC).", "Together these used 2.5 vCPU-hours."]}}